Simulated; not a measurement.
{"formula": "NaLiCrCl6", "space_group": "P312", "property": "orbital make-up of the electronic states", "method": {"name": "r²SCAN+U (U = 1 eV on Cr), with Löwdin's projections of the states", "program": "our DFT code", "known_error": "In our tests on eleven compounds of Cr to Ni, VASP's U, which acts on other orbitals than our DFT code's, gave the d states 1 to 9 points more of the valence edge, in one made the lowest empty state another band's, and moved the d states' centre up by up to 0.4 eV and the anion's p down by up to 0.6 in the five where those were compared, while another choice of orbitals often changes a share by 10 to 60% of itself."}, "notes": ["Our DFT code projects the states on free atoms' orbitals, made orthogonal by Löwdin's method, and our own script averages over energy, so counts and shares are approximate.", "A shell's centre is the mean energy of the middle 80% of its filled states, over all its element's atoms, and its marks are the means around their 10% and 90% points. Its count includes its share of the bonds, so a formally empty shell has one too.", "Energies are from the Fermi level, and states are counted down to −17 eV. A shell may have gaps between its marks, so its centre is a mean and needn't be a level. Weight in a distant band can pull a mark far out, and the centre too.", "The U lowers the filled states of the shell that it acts on and raises the empty ones, so these figures depend on its size.", "Densities of states are of both spins, and are converged to about 5%, except beside narrow peaks and in dips. Those at the Fermi level are averaged over about 0.1 eV, so beside a steep edge they take in its tail.", "The rest of the states lies in shells that aren't named, such as most elements' outer s, or in no orbital, as between the atoms. Most metals' empty p shells aren't projected on, so their neighbours' counts and shares take in part of that weight.", "The remaining notes are on the crystal's structure and ground state.", "r²SCAN+U can choose the wrong magnetic order, or give one to a crystal that really has none."], "caution": "The crystal's structure or ground state is in some doubt; see the notes after the results.", "structure": {"cell": {"a": 6.316, "c": 5.776}, "sites": [["Na", "1a", 0, 0, 0], ["Li", "1d", "1/3", "2/3", 0.5], ["Cr", "1f", "2/3", "1/3", 0.5], ["Cl", "6l", 0.3726, 0.0224, 0.7299]], "relaxed_in": "r²SCAN+U (U = 1 eV on Cr)", "starting_structure": "a calculated one from the Alexandria database"}, "values": {"filled_shells": {"Cr 3d": {"electrons_per_atom": 4.4, "centre_eV": -2.36, "lower_mark_eV": null, "upper_mark_eV": -0.5}, "Cl 3p": {"electrons_per_atom": 5.5, "centre_eV": -1.7, "lower_mark_eV": -3.3, "upper_mark_eV": -0.4}}, "states_at_the_fermi_level_per_eV_per_atom": 0.6, "mean_states_per_eV_per_atom_in_ranges_from_the_fermi_level": {"−1.5 to 0 eV": 1.36, "−0.3 to 0 eV": 0.64, "0 to 0.3 eV": 0.37, "0 to 1.5 eV": 0.075}, "shares_at_the_fermi_level_percent": {"Cl 3p": 81, "Cr 3d": 18, "the rest": 1}, "states_at_the_fermi_level_per_eV_per_atom_of_its_element": {"Cr 3d": 0.96, "Cl 3p": 0.73}}, "ground_state": {"method": "r²SCAN+U", "program": "our DFT code", "energy_above_hull_meV_per_atom": 88, "magnetic_order": "ferromagnetic"}, "notes_on_the_results": {"notes": ["Part of Cr 3d lies far down, among the s bands, which pull its lower mark down to −4.9 eV, so that isn't given as a value.", "Within 1.5 eV of the Fermi level the density of states, per eV and atom and averaged over about 0.1 eV, is highest (2.09) at −0.55 eV. It stays above half of that from −1.58 to −0.28 eV, which reaches beyond those 1.5 eV. Within 1.5 eV of the Fermi level it is lowest (0.000) at +1.40 eV.", "The remaining notes are on the crystal's structure and ground state.", "The electrons with a U may settle in several states, and this is the lowest that a search found in this cell.", "The crystal comes out as a metal with its U, which suits insulators: a U favours moments, and an order of charges or orbitals that would open a gap can be missed."]}, "run_times": {"this_property": ["Our DFT code, r²SCAN+U single point with density of states (9 atoms, 294 k-points, 12×12×12 k-mesh for the density of states, spin-polarised): 71 s on 16 vCPUs (Intel Xeon)."]}}